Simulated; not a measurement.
{"formula": "ZnNiCr4S8", "space_group": "F-43m", "property": "effective masses", "method": {"name": "r²SCAN without spin–orbit coupling or phonons, as the bare bands' conductivity masses, averaged over each edge's carriers at 300 K", "program": "The DFT code and BoltzTraP2 26.3.1", "known_error": "We have no test on magnets or on bands as narrow as its electrons', whose masses depend strongly on the functional, and whose real carriers often hop as small polarons."}, "notes": ["The distance to the next band is the least at one k-point, among the states within 0.1 eV of the edge.", "The masses are averaged over magnetic domains.", "A density-of-states mass is that of one band with both spins which would hold as many carriers.", "The moments are held in their order, which a real crystal may have lost at 300 K. Another order, even of nearly the same energy, can halve or double a heavy mass.", "The remaining notes are on the crystal's structure and ground state.", "r²SCAN's large moments can open a gap in a chalcogenide or pnictide of Fe, Co or Ni that is really a metal, as FeSe is, though a real gap may also be over twice as wide.", "r²SCAN can choose the wrong magnetic order, or give one to a crystal that really has none."], "caution": "Some of these results are doubtful; see the notes after them.", "values": {"electron_mass_mₑ": 3.3, "electron_density_of_states_mass_mₑ": 4.6, "effective_density_of_conduction_states_at_300_K_per_cm3": 2.5e+20, "conduction_bottom_at": "X", "distance_to_the_next_conduction_band_of_its_spin_eV": 0.05, "distance_to_the_conduction_bottom_of_the_other_spin_eV": 0.38, "hole_mass_mₑ": 1.4, "hole_density_of_states_mass_mₑ": 1.6, "effective_density_of_valence_states_at_300_K_per_cm3": 4.9e+19, "valence_top_at": "Γ", "distance_to_the_next_valence_band_of_its_spin_eV": 0.58, "distance_to_the_valence_top_of_the_other_spin_eV": 0.26}, "structure": {"cell": {"a": 9.935}, "sites": [["Zn", "4a", 0, 0, 0], ["Ni", "4c", 0.25, 0.25, 0.25], ["Cr", "16e", 0.6243, 0.6243, 0.6243], ["S", "16e", 0.3824, 0.3824, 0.3824], ["S", "16e", 0.8654, 0.8654, 0.8654]], "relaxed_in": "r²SCAN", "starting_structure": "a calculated one, made by putting other elements into a structure from the Materials Project or the Crystallography Open Database and relaxing it with the learned potential PET-OMat"}, "ground_state": {"method": "r²SCAN", "program": "dft", "energy_above_hull_meV_per_atom": 3, "magnetic_order": "ferrimagnetic"}, "notes_on_the_results": {"notes": ["The gap of these bands, 0.33 eV, is well under HSE06's, 1.36, but HSE06 can overstate the gaps of such compounds, so either may be the nearer.", "The real crystal may be a metal, without these band edges.", "The remaining notes are on the crystal's structure and ground state.", "A distortion to a lower symmetry strains the crystal by up to 1.3% and shifts atoms by up to 0.05 Å, which is averaged out in the structure that is given."]}, "run_times": {"this_property": ["r²SCAN single point with band energies, 5 runs (14 atoms, 196 k-points, spin-polarised): from 22 s (bands at 32 k-points) to 71 s (bands at 320 k-points) on 16 vCPUs (AMD EPYC), summing to 4.4 min.", "BoltzTraP2, band interpolation and Boltzmann transport (14 atoms, 9 bands, 446 irreducible k-points): 6 s on 4 vCPUs (AMD EPYC).", "Together these used 71 vCPU-minutes."]}}